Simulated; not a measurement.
{"formula": "Sr2LaGaO5", "space_group": "Fmmm", "property": "point defect", "of": {"defect": "Mg on Ga's site"}, "method": {"name": "r²SCAN supercell at one k-point, searched from several starting structures in PBEsol, relaxed in VASP, given its energies by single points in our DFT code, corrected for its size, and set against HSE06's band edges", "program": "VASP 6.6.1 for the supercells' structures, with our DFT code for their energies, our DFT code for the band edges and the permittivity, and pydefect 0.10.1 for the correction", "known_error": "Twenty-four acceptors' levels were 0.26 eV from measured ones on average, and mostly too deep, and localised holes were up to 0.8 eV too deep; formation energies were 0.5 eV off for Schottky and Frenkel pairs, nearly all in halides, and a like calculation of neutral oxygen vacancies was 0.8 eV off. All those tests but the oxygen vacancies' had VASP's energies for the supercells, and not our DFT code's. The cells weren't relaxed again in our DFT code, which would usually change the energies only slightly. A capture's relaxation and emission peak are more sensitive to that."}, "notes": ["Charges from +1 to −1 were calculated, in a supercell of 72 atoms whose images lie 9.7 Å apart. There, at one mean-value k-point, away from Γ, VASP relaxed twelve defect structures with PBEsol, and then, with r²SCAN, the best at each charge that the defect held. A relaxation stops, often at its first step in the second functional, once it is predicted to gain under 4 meV more in the first or 8 meV in the second, and that gain is counted. One that runs out of steps may have up to 50 meV left. The size correction (after Kumagai and Oba) uses a static permittivity of 36 to 53 by axis.", "The remaining notes are on the crystal's structure and ground state.", "The gap in r²SCAN is typically 20 to 30% too narrow, by our tests."], "caution": "Some of these results are doubtful; see the notes after them.", "values": {"host_band_gap_eV": 4.99, "stable_charges": null, "transition_levels": [{"charges": "+1/0", "above_valence_band_eV": null, "below_conduction_band_eV": null}, {"charges": "0/-1", "above_valence_band_eV": null, "below_conduction_band_eV": null}], "formation_energy_with_fermi_level_at_valence_band_top_eV": {"+1": null, "0": 1.63, "-1": 2.45}, "formation_energy_with_fermi_level_in_mid_gap_eV": -0.04, "growth_for_these_energies": {"favours_the_defect": "most", "chemical_potentials_from_elements_at_0_K_eV": {"Mg": -4.85, "Ga": -4.13}, "in_equilibrium_with": ["O₂ gas at 1000 K and 1 bar", "solid SrO from the Materials Project", "solid SrLaGaO₄ from the Materials Project", "solid MgO from the Materials Project", "solid La₃GaO₆ from the Materials Project"]}, "unpaired_electrons": {"+1": null, "0": 1, "-1": 0}, "capture_of_a_carrier": {"charge_before": 0, "captures": "electron", "zero_phonon_line_eV": 4.17, "relaxation_energy_eV": 1.29, "mean_phonon_energy_meV": 43, "huang_rhys_factor": 30.2, "classical_barrier_to_nonradiative_capture_eV": 1.6, "emission_peak_if_radiative_eV": 2.88, "emission_width_at_300_K_eV": 0.67}}, "structure": {"cell": {"a": 9.583, "b": 9.702, "c": 11.353}, "sites": [["Sr", "8f", 0.25, 0.25, 0.25], ["Sr", "8g", 0.1734, 0, 0], ["La", "8h", 0, 0.3208, 0], ["Ga", "8i", 0, 0, 0.2486], ["O", "8e", 0.25, 0.25, 0], ["O", "16m", 0, 0.1474, 0.1463], ["O", "16n", 0.1429, 0, 0.356]], "relaxed_in": "r²SCAN", "starting_structure": "a calculated one from the Materials Project"}, "ground_state": {"method": "r²SCAN", "program": "our DFT code", "energy_above_hull_meV_per_atom": 4, "magnetic_order": "none"}, "notes_on_the_results": {"notes": ["Aligned by the mean electrostatic potential, HSE06's valence-band top lies 0.73 eV below r²SCAN's, and its conduction-band bottom 0.28 eV above r²SCAN's, whose gap is 3.98 eV with the supercell's settings. Unless it is said below, a deep level stays put while those edges move, so its depth changes by that edge's shift.", "The formation energies and levels are from single points in our DFT code with r²SCAN, at the same k-point, on the structures that VASP relaxed: the perfect cell's and the defect's at charges of +1, 0 and −1, and also as the trapped hole distorts it. The elements' energies are our DFT code's too, as the chemical potentials are. The structures, the spins, the orbitals that decide which states count and the relaxation that follows a capture are VASP's. So are r²SCAN's own gap and band edges above, and the energy by which the perfect crystal traps a carrier, which therefore compares only roughly with the energies here.", "The level (+1/0) isn't settled, since if the localised hole comes out too deep, it comes out too near the valence band. At the level (0/−1) the hole is localised on a single O (one with 2 La and 4 Sr neighbours). Its energy is taken from the orbital that it empties, in the distorted cell with that orbital filled, since r²SCAN would spread it out, and moves with the valence-band top from r²SCAN to HSE06.", "At a charge of −1, it has 4 O at 1.93 Å, where Ga had 4 O at 1.84 Å. At a charge of +1, it has 5 O at 1.90 to 2.14 Å, where Ga had 4 O at 1.84 Å, and lies 0.6 Å off the site, and one O atom has moved 1.1 Å towards the defect's site, and two O have formed a bond of 1.52 Å. At a charge of 0 the defect has the localised hole. 67% of its orbital is on one O, with 20% on another O nearby. The first O's 2 bonds to La, of 2.44 to 2.58 Å, change by between −0.01 and +0.25 Å, and its 4 bonds to Sr, of 2.53 to 2.95 Å, lengthen by between 0.00 and 0.21 Å. The O moves 0.19 Å relative to those neighbours. Farther out, five O at 3.04 to 6.10 Å move most, by 0.38 to 0.48 Å.", "These energies put the crystal 4 meV per atom above its competing phases of other formulas, which is within the functional's error, so it is taken as level with them, which narrows the chemical potentials' range or fixes them.", "At a charge of 0 the defect can capture an electron from the conduction-band bottom, which frees 4.17 eV. The atoms then move, by 7.1 amu^½ Å in mass-weighted distance, and give 1.29 eV to phonons, so the emission peaks at 2.88 eV. Of that relaxation, 0.42 eV is the correction for the cell's size, mostly for the ions' polarisation beyond it. The motion and its forces are only those within the cell. By the forces that set off that motion, the phonons' mean energy is 43 meV, and so the Huang–Rhys factor is 30. That makes the band 0.55 eV wide at half its height in the cold, and 0.67 eV at 300 K. The two states' parabolas cross 1.6 eV up, which is the classical barrier to capture without light. Any error in HSE06's gap passes into these energies. Stiff modes rule the phonons' mean energy, so the Huang–Rhys factor is a lower bound. In our tests in GaN, this method's emission peaks were 0.15 to 0.9 eV too low.", "Much of the conduction-band bottom lies on La, whose 4f levels r²SCAN misplaces, so the defect's levels are less sure than usual.", "By this method a hole also traps itself in the perfect crystal, by 0.60 eV, so no more than the rest of its depth binds it to the defect.", "O₂ is taken as no richer than at 1000 K and 1 bar, and all else is at 0 K. With the Fermi level less than 2.54 eV below the conduction-band bottom its energy is below zero, so it would form until it had pushed the Fermi level back.", "The charge 0 is stable by only 0.23 eV, which is within this method's error, so it may not be stable at all. This Mg has no valence electron left to give once the defect's charge is −1, so at +1 the further holes are on the host's atoms. Only the nearest neighbours are listed, so longer bonds may be left out. HSE06 often makes so wide a gap too narrow, by a few tenths of an eV or, in the widest, by over 2 eV, so levels may lie further from one edge or both than is given, and one just inside the true gap may be missed. The edges' error also passes into the formation energies of charged states, and of those with a shallow or localised carrier.", "With two or more holes, this defect may have a lower structure than the search found, since two O atoms can then bond, and not every pair was tried. So the values that this is likeliest to change aren't given, and the others are for the structures that were found."]}, "run_times": {"this_property": ["Our DFT code, r²SCAN single point (18 atoms, 32 k-points): 14 s on 4 vCPUs (Intel Xeon).", "Our DFT code, HSE06 single point with band energies (18 atoms, 3×3×3 k-mesh, bands at 2 k-points): 72 s on 16 vCPUs (Intel Xeon).", "Our DFT code, r²SCAN single point with band energies (18 atoms, 75 k-points, bands at 4 k-points): 26 s on 4 vCPUs (Intel Xeon).", "Our DFT code, r²SCAN DFPT Γ-point phonons, permittivity and Born charges with their ground state (18 atoms, 32 k-points, further k-points of its own for the field's response): 35 s on 16 vCPUs (AMD EPYC).", "pydefect, finite-size charge corrections, 20 runs: 2 to 4 s each on 4 vCPUs, summing to 49 s.", "Our DFT code, r²SCAN single point, 5 runs (72 atoms, 1 k-point): from 33 s to 2.2 min (spin-polarised) on 4 vCPUs (Intel Xeon), summing to 6.1 min.", "Our DFT code, r²SCAN single point with band energies (18 atoms, 75 k-points, bands at 14 k-points): 28 s on 4 vCPUs (Intel Xeon).", "Its runs, timed or not, include those on the perfect crystal, and any on an element, but not those behind its hull of competing phases."]}}